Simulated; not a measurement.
{"step": "SiHCH2CHCH2* → SiCH2CHCH2* + H*", "face": "NiSi(111)", "about": "Part of a network of reactions for the thermal atomic layer deposition of NiSi on itself. The slab was cut from the crystal at rev-vdW-DF2's lattice (a = 5.156, b = 3.364, c = 5.600 Å), and is 8.2 Å thick, with its lowest 57% of atoms held and Ni and Si outermost. In rev-vdW-DF2 it had the lowest surface energy, by only 1 to 3%, of 39 endings of 9 low-index faces that aren't polar, each in its smallest cell, at chemical potentials midway between those of the film's equilibria with its two neighbouring solids. In rev-vdW-DF2's tests of this slab with Cl, CO and an adatom, a finer k-mesh than the energies' moved an energy of adsorption by up to 0.01 eV (0.8%), a wider cell (where the site was the same) by 0.009 eV (0.7%), and more held layers by 0.03 eV (2.3%), where the percentages are of those energies' mean size.", "method": "Plane-wave PAW DFT in our DFT code. rev-vdW-DF2 made the structures and vibrations, from starts that learned potentials proposed, and r²SCAN+rVV10, optB88-vdW and RPBE are single points on those structures. optB88-vdW is close kin to rev-vdW-DF2, so their agreement shows little, and RPBE has no dispersion, so it binds large fragments too weakly. A star marks what is adsorbed. Each fragment is alone in its cell on a clean face, where a film that grows is crowded and rough. Energies are electronic, with no zero-point energy unless they say so. The slab is Ni42Si48, with its lowest 51 atoms held, in a cell of 1.16 nm² by 25 Å, with a dipole correction. Its k-mesh is 2×2 shifted for structures and 3×3 shifted for energies, which are extrapolated from a Gaussian smearing of 0.2 eV. Each energy had a search for lower electronic states. rev-vdW-DF2's also tested for a magnet, and the other methods have spin only where it found one. Wavenumbers are with the slab held still, so by the reduced mass the stretch of a bond to one of its atoms is too low, by up to about half where that atom is much the lighter. Reactants and products are each at their lowest found, and apart, from runs that aren't among those timed here. Atoms count as bonded within 1.22 times the sum of their covalent radii plus 0.1 Å, and hollows of different stacking aren't told apart.", "search": "The learned potential PET-MAD began 18 scans and 40 guesses with the bonds half made, and refined the lowest, which it also tried at 24 other places. Another learned potential climbed from 32 copies of the lowest tops. DFT tried 3 of the lowest paths, and a lower one may exist. Moves between sites and conformers are taken to be faster than the step. One calculator jumped between all these structures, which is the likely cause of any warning on its trajectory's energy.", "known_errors": ["Against 15 barriers of small molecules on Ru, Rh, Ir and NiAl, derived from measurements (three are those of functionals that match molecular beams, one of them RPBE), the mean absolute error was 0.41 eV (46% of the mean size) in rev-vdW-DF2, 0.50 (55%) in r²SCAN+rVV10, 0.35 (39%) in optB88-vdW and 0.16 (18%) in RPBE. On average rev-vdW-DF2 put the 7 from the gas 0.56 eV (77%) too low, the 5 splittings on the surface 0.29 eV (31%) too low and the 3 recombinations 0.28 eV (22%) too high. In rev-vdW-DF2, 29 differences between them of over 0.2 eV (0.87 on average) were 58% off, and 86% had the right sign. So rev-vdW-DF2 missed our pass mark (0.2 eV and 25%, with differences under 50% off and 85% right in sign). RPBE met it. Trends between faces are barely tested. No measured case had a halogen, a precursor or a large ligand, or was on Mo or a silicide.", "A random 162 steps were searched again on PET-MAD alone, about three times as hard and from another seed. In rev-vdW-DF2 its top was over 0.1 eV lower (about 14% of a typical barrier) in 24, and that much higher in 11. Only 10 of the lower ones were converged saddles that lead to the products, and those were at most 0.5 eV lower.", "As a test of the program alone, VASP made r²SCAN+rVV10 single points on the same structures for 1099 steps of smaller fragments without spin. Its barriers differed from our DFT code's by a mean 0.004 eV (0.6% of their mean size), and by at most 0.03."], "outcome": "The top is a saddle that was converged on DFT's forces, with a negative curvature along its mode. DFT relaxations from its two sides gave the structures before and after it. Those could stop at 0.05 eV/Å, so either may be a shelf and no true minimum. The saddle's mode hardly changes the reacting Si–H distance, so it's mainly another motion, such as a turn, a slide or an approach to the slab.", "top_above_the_reactants_eV": {"rev-vdW-DF2": 0.76, "r²SCAN+rVV10": 0.73, "optB88-vdW": 0.81, "RPBE": 0.91, "range": "0.18 eV, 22% of their mean size (0.08 eV without RPBE)"}, "reaction_energy_eV": {"rev-vdW-DF2": -0.23, "r²SCAN+rVV10": -0.41, "optB88-vdW": -0.16, "RPBE": -0.19, "range": "0.25 eV, 101% of their mean size (0.25 eV without RPBE)", "signs": "agree"}, "rates": {"about": "By transition-state theory, at kT/h over the highest in free energy of the top and the two sides, with no tunnelling, diffusion or count of equivalent paths. Where two fragments meet, a constant is per site, and is to be multiplied by both coverages. The adsorbate's atoms vibrate harmonically on a rigid slab, with imaginary modes and those under 50 cm⁻¹ raised to that, which understates the entropy of what is loosely bound.", "°C": [200, 300, 400], "forward": {"rev-vdW-DF2_zero_point_change_to_the_top_eV": -0.07, "rev-vdW-DF2_prefactor_over_the_top_at_300_°C_per_s": "7.6e+12", "log10_rate_constant_per_s": {"rev-vdW-DF2": [5.6, 6.9, 7.8], "r²SCAN+rVV10": [5.9, 7.1, 8.0], "optB88-vdW": [5.0, 6.4, 7.4], "RPBE": [3.9, 5.5, 6.7], "range": [2.0, 1.6, 1.3], "range_without_RPBE": [0.9, 0.7, 0.6]}}, "backward": {"rev-vdW-DF2_zero_point_change_to_the_top_eV": -0.07, "rev-vdW-DF2_prefactor_over_the_top_at_300_°C_per_s": "1.1e+13", "log10_rate_constant_per_s": {"rev-vdW-DF2": [3.2, 5.0, 6.2], "r²SCAN+rVV10": [1.7, 3.7, 5.1], "optB88-vdW": [3.4, 5.1, 6.4], "RPBE": [2.1, 4.0, 5.4], "range": [1.7, 1.4, 1.3], "range_without_RPBE": [1.7, 1.4, 1.3]}}}, "in_rev-vdW-DF2": {"apart": {"SiHCH2CHCH2*": "C to 1 Si (×2); Si to 1 Ni and 2 Si", "SiCH2CHCH2*": "C to 1 Si (×2); Si to 3 Ni and 3 Si", "H*": "H to 1 Si"}, "along_the_path": {"before": {"eV_against_the_top_on_the_structures_mesh": -0.1, "parting_Si9–H10_Å": 1.51, "bonded": "C to 1 Si (×2); Si to 1 Ni and 2 Si"}, "top": {"eV_against_the_top_on_the_structures_mesh": 0.0, "parting_Si9–H10_Å": 1.57, "bonded": "C to 1 Si (×2); Si to 1 Ni and 2 Si"}, "after": {"eV_against_the_top_on_the_structures_mesh": -1.13, "parting_Si9–H10_Å": 4.27, "bonded": "C to 1 Si (×2); Si to 2 Ni and 3 Si; H to 1 Si"}}, "at_the_top": {"bonds_to_the_slab_Å": {"C1–Si(s)": [1.93], "C4–Si(s)": [1.97], "Si9–Si(s)": [2.36, 2.44], "Si9–Ni(s)": [2.43]}, "own_bonds_Å": {"C1–C4": 1.54, "C4–C6": 1.54, "C6–Si9": 1.91, "Si9–H10": 1.57}, "bader_charge_e": -1.11, "bader_charges_e": {"C1": -0.62, "C4": -0.57, "C6": -0.64, "Si9": 1.23}, "work_function_eV": {"clean": 4.92, "with_it": 4.4}, "d_band_centre_of_the_bonded_atoms_when_clean_eV": -2.19, "largest_move_of_a_slab_atom_Å": 0.34, "wavenumbers_cm-1": "104i 142 157 230 251 260 321 403 449 534 553 653 694 709 877 985 1024 1059 1088 1142 1150 1246 1363 1384 1628 2885 2916 2935 2964 2983", "structure_Å": "C1 0.00 0.00 1.62; H2 -0.83 0.16 2.33; H3 0.83 0.67 1.92; C4 0.47 -1.47 1.60; H5 1.38 -1.58 2.23; C6 -0.58 -2.48 2.10; H7 -0.27 -2.92 3.07; H8 -1.56 -2.00 2.25; Si9 -0.82 -3.89 0.84; H10 -2.02 -4.85 1.17; Si(s) -0.57 0.52 -0.15; Si(s) 1.24 -1.82 -0.18; Ni(s) 0.13 -3.49 -1.35; Si(s) -1.91 -2.45 -0.79; Si(s) 1.02 -5.16 0.08"}}, "doubts": ["Some of these results are doubtful; see the notes after them."], "notes_on_the_results": {"doubts": ["SiHCH2CHCH2* moves an atom of the slab by 1.12 Å, so it doesn't simply lie on the face as that was cut."]}, "run_times": ["a search for a fragment's poses with the learned potential PET-MAD (100 atoms): 795 s on 16 vCPUs (AMD EPYC).", "a search for a step's saddles with the learned potential PET-MAD (100 atoms): 1,480 s on 16 vCPUs (AMD EPYC).", "rev-vdW-DF2 search for a saddle and its ends in our DFT code, with the learned potential PET-MAD choosing the steps, 2 runs (100 atoms): 395 to 1,075 s each on 16 vCPUs (AMD EPYC).", "rev-vdW-DF2 relaxation of a slab in our DFT code (90 atoms): 40 s on 16 vCPUs (AMD EPYC).", "rev-vdW-DF2 single point on a slab in our DFT code, with a search for lower electronic states, 3 runs (90 to 100 atoms): 27 to 446 s each on 16 vCPUs (AMD EPYC).", "r²SCAN+rVV10 single point on a slab in our DFT code, with a search for lower electronic states, 2 runs (90 to 100 atoms): 126 to 181 s each on 16 vCPUs (AMD EPYC).", "optB88-vdW single point on a slab in our DFT code, with a search for lower electronic states, 2 runs (90 to 100 atoms): 44 to 70 s each on 16 vCPUs (AMD EPYC).", "RPBE single point on a slab in our DFT code, with a search for lower electronic states, 2 runs (90 to 100 atoms): 29 to 83 s each on 16 vCPUs (AMD EPYC).", "searches for saddles and their ends with a learned potential, and not DFT (100 atoms): 20 s on one shared H100.", "rev-vdW-DF2 force constants of an adsorbate by finite differences in our DFT code, 2 runs (100 atoms): 711 to 712 s each on 16 vCPUs (AMD EPYC)."]}